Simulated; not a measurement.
{"formula": "La2AgGaS5", "space_group": "Cmc2_1", "property": "dielectric response", "method": {"name": "r²SCAN perturbation theory, at 0 K", "program": "dft", "known_error": "In our tests against measurements, in r²SCAN, electronic permittivities over 5, in transition metals' compounds, were typically 16% too high (12 crystals), and static ones under 20 in those compounds were 13% off (10, mostly measured at room temperature)."}, "notes": ["The indices and the reflectance, at normal incidence, hold well below the gap and above the vibrations, and the polarisability is by Clausius and Mossotti's relation. A single permittivity is a mean over directions, and the single index and the reflectance follow from the mean electronic permittivity. The principal indices are listed lowest first, and the birefringence is their spread.", "Tensors have x along a and y in the plane of a and b, and a Born tensor is that of the atom at its site's listed position, with a row for each direction of the field. An element's sites are numbered in the structure's order.", "The listed frequencies are harmonic, at Γ and transverse, with each degenerate set given once. Stability away from Γ wasn't calculated.", "The static permittivity is for a cell that keeps its shape, so it leaves out any part from a piezoelectric strain.", "The remaining notes are on the crystal's structure and ground state.", "r²SCAN puts Cu's and Ag's filled d levels too high, so such a compound's gap is typically 0.6 to 1.1 eV too narrow, and can close."], "caution": "Some of these results are doubtful; see the notes after them.", "values": {"static_permittivity": 18.9, "electronic_permittivity": 7.34, "ionic_permittivity": 11.5, "refractive_index": 2.71, "principal_refractive_indices": [2.671, 2.714, 2.742], "birefringence": 0.07, "reflectance_below_the_gap": 0.212, "electronic_polarisability_Å3_per_formula_unit": 32.4, "static_permittivity_tensor": [[18.9, 0, 0], [0, 18.9, 0], [0, 0, 18.8]], "electronic_permittivity_tensor": [[7.52, 0, 0], [0, 7.14, 0], [0, 0, 7.37]], "born_charges_e": [{"site": "Ag", "mean": 1.12, "tensor": [[1.35, 0, 0], [0, 0.88, -0.2], [0, -0.06, 1.14]]}, {"site": "La1", "mean": 4.25, "tensor": [[4.34, 0, 0], [0, 4.12, 0.4], [0, -0.25, 4.29]]}, {"site": "La2", "mean": 4.44, "tensor": [[4.79, 0, 0], [0, 4.26, 0.22], [0, 0.26, 4.26]]}, {"site": "Ga", "mean": 2.81, "tensor": [[2.95, 0, 0], [0, 2.64, -0.01], [0, -0.04, 2.86]]}, {"site": "S1", "mean": -2.24, "tensor": [[-2.75, 0, 0], [0, -1.87, -0.11], [0, -0.11, -2.11]]}, {"site": "S2", "mean": -2.73, "tensor": [[-3.07, 0, 0], [0, -2.95, 0.33], [0, 0.68, -2.15]]}, {"site": "S3", "mean": -2.37, "tensor": [[-2.14, 0, 0], [0, -2.46, 0.17], [0, -0.18, -2.52]]}, {"site": "S4", "mean": -2.75, "tensor": [[-3.06, 0, 0], [0, -1.62, 0.14], [0, 0.04, -3.59]]}, {"site": "S5", "mean": -2.53, "tensor": [[-2.41, 0, 0], [0, -3.01, 0.02], [0, -0.09, -2.17]]}], "infrared_active_frequencies_cm-1": [40, 43, 55, 56, 61, 72, 76, 83, 86, 87, 91, 102, 108, 111, 116, 133, 133, 133, 154, 160, 173, 176, 181, 188, 201, 207, 211, 218, 223, 234, 250, 265, 271, 291, 292, 296, 298, 305, 326, 329, 360, 375], "permittivity_that_each_adds": [0.07, 0.23, 0.03, 0.12, 0.35, 0.32, 0.04, 0.04, 0.02, 0.92, 0.12, 0.58, 0.29, 0.1, 0.08, 0.02, 0.01, 0.61, 0.32, 0.58, 0.05, 0.71, 0.61, 1.51, 1.7, 0.67, 0.14, 0.45, 0.05, 0.01, 0.02, 0.0, 0.03, 0.04, 0.16, 0.02, 0.23, 0.04, 0.14, 0.01, 0.06, 0.0], "other_optical_frequencies_cm-1": [45, 65, 78, 93, 132, 177, 188, 219, 299], "highest_polar_longitudinal_frequency_cm-1": 375}, "structure": {"cell": {"a": 3.954, "b": 17.635, "c": 11.471}, "sites": [["Ag", "4a", 0, 0.2261, 0], ["La", "4a", 0, 0.1215, 0.34], ["La", "4a", 0, 0.128, 0.7231], ["Ga", "4a", 0, 0.4341, 0.5735], ["S", "4a", 0, 0.0409, 0.9701], ["S", "4a", 0, 0.2916, 0.3473], ["S", "4a", 0, 0.3194, 0.6642], ["S", "4a", 0, 0.3674, 0.0266], ["S", "4a", 0, 0.4982, 0.7475]], "relaxed_in": "r²SCAN", "starting_structure": "a calculated one from the Alexandria database"}, "ground_state": {"method": "r²SCAN", "program": "dft", "energy_above_hull_meV_per_atom": 42, "magnetic_order": "none"}, "notes_on_the_results": {"notes": ["The k-mesh may be coarse for the vibrations. It wasn't refined further, since a small error in their forces would change the static permittivity by under 4%.", "Of the 11.5 that the ions add to the mean permittivity, 1.70 comes from the vibration at 201 cm⁻¹ (kinetic energy 85% S and 13% La), 1.51 from that at 188 cm⁻¹ (88% S and 12% La) and 0.92 from that at 87 cm⁻¹ (43% Ga, 28% S and 21% La). The lowest vibration that adds 0.1 or more is at 43 cm⁻¹ (62% La, 19% Ag and 13% S), and adds 0.23. The polar vibrations' mean frequency, weighted by what each adds and taken over inverse squares, is 118 cm⁻¹. That leaves out those under 43 cm⁻¹, which together add only 0.07.", "The lowest optical vibration's kinetic energy is 74% Ag and 20% La, and the highest one's 74% S and 26% Ga."]}, "run_times": {"this_property": ["r²SCAN DFPT Γ-point phonons, permittivity and Born charges with their ground state (18 atoms, 40 k-points, further k-points of its own for the field's response): 89 s on 16 vCPUs (AMD EPYC)."]}}